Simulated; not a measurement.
{"title": "the first reaction of Cl• near the Ge–Ge back bond of (*Ge)GeF₃, on Ge(100)-(2×1), with one F on each dimer atom (after 2 F₂)", "sort": "an etchant's first reaction at a bond", "process": "chemical etching, by neutral molecules or atoms in a vacuum, with no ions, light or solvent", "equation": "the surface + Cl(g) → Cl (on its neighbour Ge41), with none of the surface's bonds parted", "notation": "A star marks an atom that is bound to the rest of the solid, a dot a dangling bond, and (g) one molecule or atom in the gas.", "surface": "Ge(100)-(2×1), with one F on each dimer atom. It was made from the H-ended face, with F in place of each H. The surface had already been through (*Ge)₂(*GeF)GeF + F₂(g) → (*Ge)₂GeF₂ + *GeF₂. Then came (*Ge)₂GeF₂ + F₂(g) → (*Ge)GeF₃ + *GeF. Each earlier step gave the lowest such product that a search found, whatever its barrier. F84 also leans on Ge49, at 2.2 Å, which the site's formula leaves out.", "molecules": ["Cl, chlorine atom"], "method": {"slab": "The slab was cut from the bulk crystal, with 7 atomic layers and an H-capped back. The lowest 2 layers and their H are held. For this record DFT relaxed all but the 32 held atoms of the slab's 84 (Ge₅₆H₁₆F₁₂), in a periodic cell of 11.31 by 11.31 Å at 90° (1.28 nm²) that is 25 Å high.", "dft": "Plane-wave PAW DFT, with a cutoff of 570 eV (around which the plane waves fade out), a 2×2 mesh of k-points shifted from Γ by 0.5 and 0.5 of a step, Gaussian smearing of 0.01 eV and a dipole correction. Each gas is one molecule in a box, at the same cutoff. Structures were converged on r²SCAN+rVV10's own forces, to 0.03 eV/Å unless a doubt says otherwise, by our optimiser, in which a learned potential only chooses the next point. Each energy is then a single point with a search for lower electronic states, magnetic ones included. The values in HSE06-D3(BJ), rev-vdW-DF2 and RPBE are such single points on r²SCAN+rVV10's structures, and not those methods' own minima or saddles. RPBE has no dispersion term, so can put a state that dispersion binds, as it does a large adsorbed molecule, far too high.", "search": "Paths were searched with the potential PET-MAD (PET-MAD-S 1.6, learned from r²SCAN without spin), with D3(BJ) added. From 2 choices of reacting atoms it relaxed 111 poses with the bonds half made, tried to climb from 4 of them to saddles, and drove the bonds from 10 other starts, and found 9 paths, repeats included. The choices were of these sorts: at the reacting atom; at its neighbour. 3 of the lowest paths were then tried in DFT. The record gives one that runs downhill from the gas if there is one, and otherwise the lowest, preferring those without side reactions. Each saddle has a negative curvature in DFT, and was followed down on both sides. A lower path, or another reaction altogether, may exist. Any barrier between the gas and the path's start wasn't searched for in DFT. Beside those counts, a second search from 22 new starts, with another learned potential, offered DFT two further paths. The path that is given came from it. Paths that begin after some other reaction were refused. That was so for 2 of the first search's tries, so another reaction may come first.", "zero_point_terms": "They are harmonic, from the vibrations of 6 atoms at and around the reacting bonds, with all the others held. ", "warnings": "The optimiser's points go through the program's interface for dynamics, which can warn of a trajectory's energy whenever the search jumps to an unrelated structure. A real change of electronic state at a given structure shows against its single point, and is then listed as a doubt."}, "known_errors": ["For five abstractions of H from silanes and germane by H or Br atoms in the gas, whose measured activation energies are 0.03 to 0.22 eV, r²SCAN+rVV10 and HSE06-D3(BJ) gave no barrier, and CCSD(T) on r²SCAN+rVV10's paths was 67% too low, so all missed our mark. The highest step of one atom's removal didn't predict the measured activation energies of eight whole etches of Si and SiO₂, and missed our mark. Three of those, all by halogens or their atoms, had a stage for which no path to a stable product was found, and the other five were off by 0.8 eV on average (about 80%).", "In a random 44 steps with a whole barrier, a harder search from another seed moved that by a mean 0.04 eV (3%), and lowered no highest saddle by over 0.05 eV, but in two it found only a barrier 0.3 or 0.5 eV (5 or 48%) higher. Of eight with a partial or stray path, it lowered one by 1.05 eV (75% of those barriers' mean). Of 11 with no barrier, it gave a saddle in one. ", "Energies are electronic ones, extrapolated to no smearing, with no zero-point, thermal or entropy terms and no spin–orbit coupling. They hold for this slab and coverage, and the slab's size wasn't varied for this case.", "A surface that earlier steps prepared may not be in its lowest form. ", "Only this bond was searched, so the etchant may react more easily at another. "], "doubts": ["Semilocal DFT spreads an unpaired electron too widely, which usually lowers a radical's barriers, and can remove them.", "Spin–orbit coupling is left out. It lowers a free halogen atom more than a bound one, so energies from the gas are too low, slightly for Cl and most for I.", "Some of these results are doubtful; see the notes after them."], "reacting_bonds": {"mechanism_searched": "A search for the cleavage of just this bond found no path from the whole etchant and surface. So this one asked only for the radical's binding to either of its atoms, and the equation tells what followed.", "how_the_search_began": "at its neighbour", "bonds_to_form": ["Ge41–Cl85"]}, "outcome": "One saddle was found on the path. The etchant first binds elsewhere (Ge46–Cl85), so the path starts from there.", "values": [{"quantity": "barrier, from where the etchant first binds", "definition": "The energy of the saddle less that of the path's start.", "eV": {"r²SCAN+rVV10": 0.15, "HSE06-D3(BJ)": 0.17, "rev-vdW-DF2": 0.08, "RPBE": 0.06}}, {"quantity": "saddle's energy from the gas", "definition": "The energy of the saddle less that of the reactants apart. It's negative where the saddle lies below the gas's level.", "eV": {"r²SCAN+rVV10": -1.53, "HSE06-D3(BJ)": -1.24, "rev-vdW-DF2": -1.77, "RPBE": -1.16}}, {"quantity": "reverse barrier, for a part of the step", "definition": "The energy of the saddle less that of the path's end.", "eV": {"r²SCAN+rVV10": 0.04, "HSE06-D3(BJ)": 0.07, "rev-vdW-DF2": 0.0, "RPBE": 0.02}}, {"quantity": "reaction energy", "definition": "The energy of the path's end less that of the reactants apart. It's negative where the step releases energy. The product is the minimum in which this path ends, and may not be the lowest.", "eV": {"r²SCAN+rVV10": -1.57, "HSE06-D3(BJ)": -1.31, "rev-vdW-DF2": -1.77, "RPBE": -1.18}}], "notes": ["No rate is given, since the barrier or the vibrations that were calculated don't support one."], "states": {"about": "All of these are r²SCAN+rVV10's, unless a key names another method. An atom's number is its place in the cell, and a bonded neighbour is any atom within about 1.3 times the sum of the covalent radii, which at a saddle can be a mere contact. Energies count from the surface before the step, with any arriving gas far away. An imaginary wavenumber is from DFT's curvature along a direction that the optimiser's model gave, so its size is a lower limit. Bader's charges are left out where their basins were doubtful, and on a slab with covalent bonds between like atoms, where their signs can mislead. Löwdin's are on another scale, and are too positive by the electrons that their orbitals miss, as their mean shows. Atoms' moments are Hirshfeld's. A slab's gap and edges are those of the whole thin slab at its k-points, surface states and underside included, so they aren't the material's own. Those points omit Γ, so they can overstate even the slab's gap, and serve only to compare states. The dipole is the whole cell's, and is positive where its positive end is on top.", "in_order": [{"state": "the surface before the step", "is": "a minimum", "bonded_neighbours_Å": {"Ge41": "Ge49 2.43, Ge56 2.44, Ge36 2.45, Ge33 2.46"}, "loewdin_charges_e": {"Ge41": -0.07, "mean of all atoms": 0.03}, "gap_eV": {"r²SCAN+rVV10": 1.45, "HSE06-D3(BJ)": 1.86}, "band_edges_from_the_vacuum_eV": {"r²SCAN+rVV10": {"highest_filled": -7.46, "lowest_empty": -6.01}, "HSE06-D3(BJ)": {"highest_filled": -7.78, "lowest_empty": -5.92}}, "dipole_e_Å": -1.85}, {"state": "the arriving gas", "is": "an atom of Cl", "bonded_neighbours_Å": {"Cl85": "none"}, "loewdin_charges_e": {"Cl85": 0.01, "mean of all atoms": 0.01}, "moments_muB": {"molecule": 1.0, "Cl85": 1.0}}, {"state": "the path's start", "is": "a minimum", "energy_eV": -1.68, "lengths_Å": {"Ge41–Cl85": 3.19}, "bonded_neighbours_Å": {"Ge41": "Ge49 2.42, Ge56 2.44, Ge36 2.46, Ge33 2.49", "Cl85": "Ge46 2.26"}, "loewdin_charges_e": {"Ge41": -0.02, "Cl85": -0.2, "mean of all atoms": 0.03}, "moments_muB": {"cell": -1.0, "Ge38": -0.33}, "gap_eV": {"r²SCAN+rVV10": 0.2, "HSE06-D3(BJ)": 0.0}, "dipole_e_Å": -1.97, "other_bonds_since_the_reactants": "Ge46–Cl85 formed"}, {"state": "the saddle", "is": "a saddle", "energy_eV": -1.53, "lengths_Å": {"Ge41–Cl85": 2.54}, "imaginary_wavenumber_per_cm": 73, "bonded_neighbours_Å": {"Ge41": "Ge49 2.42, Ge56 2.45, Ge33 2.52, Ge36 2.66, Cl85 2.54", "Cl85": "Ge41 2.54, Ge46 2.66"}, "loewdin_charges_e": {"Ge41": 0.08, "Cl85": -0.25, "mean of all atoms": 0.03}, "gap_eV": {"r²SCAN+rVV10": 0.0, "HSE06-D3(BJ)": 0.0}, "dipole_e_Å": -2.02, "other_bonds_since_the_reactants": "Ge46–Cl85 formed"}, {"state": "the path's end", "is": "a minimum", "energy_eV": -1.57, "lengths_Å": {"Ge41–Cl85": 2.31}, "bonded_neighbours_Å": {"Ge41": "Cl85 2.31, Ge49 2.42, Ge56 2.45, Ge33 2.54, Ge36 2.87", "Cl85": "Ge41 2.31"}, "loewdin_charges_e": {"Ge41": 0.14, "Cl85": -0.23, "mean of all atoms": 0.03}, "gap_eV": {"r²SCAN+rVV10": 0.0, "HSE06-D3(BJ)": 0.0}, "dipole_e_Å": -2.0}]}, "structures": {"about": "Positions in Å of the reacting groups and the atoms that hold them, with the vacuum along +z. The minima and saddles are r²SCAN+rVV10's. The slab is periodic in its plane, so two bonded atoms may be printed a cell apart.", "the path's start": "Ge33 2.81 5.69 12.74; Ge36 5.70 2.82 12.54; Ge41 4.20 4.08 14.04; Ge46 1.57 6.86 14.60; Ge49 5.62 4.67 15.92; Ge56 3.28 2.18 15.26; Cl85 2.52 5.64 16.24", "the saddle": "Ge33 2.83 5.68 12.67; Ge36 5.62 2.87 12.62; Ge41 4.04 4.18 14.30; Ge46 1.40 7.02 14.22; Ge49 5.67 4.65 16.02; Ge56 3.28 2.09 15.33; Cl85 2.51 5.34 15.96", "the path's end": "Ge33 2.84 5.67 12.70; Ge36 5.60 2.88 12.63; Ge41 3.90 4.24 14.50; Ge46 1.33 7.11 14.05; Ge49 5.69 4.64 16.08; Ge56 3.31 2.03 15.36; Cl85 2.48 5.16 16.08"}, "notes_on_the_results": {"doubts": ["One of the potential's lowest adsorbed complexes reacted as DFT relaxed it, by this step or another, so there may be a way with no barrier.", "In the saddle and the path's end the total moment doesn't fit the number of electrons, since levels are partly filled over the k-points. That is no true spin state of one reacting site.", "The single point of the path's start has a force of 0.30 eV/Å, where the run that made its structure had 0.03.", "The program warned of the electronic state or energy of the path's start (changed spin)."]}, "run_times": ["r²SCAN+rVV10 relaxation, with the learned potential PET-MAD choosing the steps, 12 runs (80 to 85 atoms): 45 to 3,542 s each on 16 vCPUs (AMD EPYC, Intel Xeon, Intel Xeon 6975P-C).", "r²SCAN+rVV10 single point, with a search for lower electronic states, 15 runs (80 to 85 atoms): 99 to 829 s each on 16 vCPUs (AMD EPYC, AMD EPYC 9755, Intel Xeon, Intel Xeon 6975P-C).", "search for the lowest product with the learned potential PET-MAD and D3(BJ), 3 runs (82 to 85 atoms): 63 to 261 s each on 16 vCPUs (AMD EPYC, Intel Xeon).", "r²SCAN+rVV10 relaxation of a molecule in the DFT code, with the learned potential PET-MAD choosing the steps, 4 runs (1 to 5 atoms): 16 to 77 s each on 8 vCPUs (AMD EPYC, AMD EPYC 9755).", "r²SCAN+rVV10 single point of a molecule in the DFT code, with a search for lower electronic states, 4 runs (1 to 5 atoms): 18 to 131 s each on 8 vCPUs (AMD EPYC, AMD EPYC 9755).", "relaxations with the learned potential PET-MAD and D3(BJ) (84 atoms): 123 s on 8 vCPUs (Intel Xeon).", "search for the step's paths with the learned potential PET-MAD and D3(BJ), 2 runs (85 atoms): 526 to 1,368 s each on 16 vCPUs (AMD EPYC).", "starts for a second search with the learned potential PET-MAD and D3(BJ), 2 runs (85 atoms): 86 to 196 s each on 8 vCPUs (AMD EPYC, Intel Xeon).", "searches for saddles and their ends with a learned potential, and not DFT, 2 runs (85 atoms): 132 to 191 s each on one shared H100.", "single points on a second search's paths with the learned potential PET-MAD and D3(BJ), 2 runs (85 atoms): 63 to 78 s each on 4 vCPUs (AMD EPYC, Intel Xeon).", "r²SCAN+rVV10 search for saddles and their ends in the DFT code, with the learned potential PET-MAD choosing the steps, 3 runs (85 atoms): 8,489 to 54,029 s each on 16 vCPUs (Intel Xeon, Intel Xeon 6975P-C, Intel Xeon Platinum 8488C).", "first guesses at the step's saddles with the learned potential PET-MAD and D3(BJ) (85 atoms): 180 s on 16 vCPUs (AMD EPYC).", "relaxations with a learned potential, and not DFT (80 atoms): 8 s on one shared H100.", "checks of the proposed structures with the learned potential PET-MAD and D3(BJ) (85 atoms): 31 s on 8 vCPUs (AMD EPYC).", "rev-vdW-DF2 single point of a molecule in the DFT code, with a search for lower electronic states, 2 runs (1 to 5 atoms): 21 to 84 s each on 8 vCPUs (AMD EPYC, AMD EPYC 9755).", "RPBE single point of a molecule in the DFT code, with a search for lower electronic states, 2 runs (1 to 5 atoms): 14 to 26 s each on 8 vCPUs (AMD EPYC, AMD EPYC 9755).", "HSE06-D3(BJ) single point of a molecule in the DFT code, with a search for lower electronic states, 2 runs (1 to 5 atoms): 34 to 40 s each on 8 vCPUs (AMD EPYC, AMD EPYC 9755).", "rev-vdW-DF2 single point, with a search for lower electronic states, 3 runs (80 to 84 atoms): 139 to 268 s each on 16 vCPUs (Intel Xeon 6975P-C).", "RPBE single point, with a search for lower electronic states, 3 runs (80 to 84 atoms): 120 to 218 s each on 16 vCPUs (Intel Xeon 6975P-C).", "HSE06-D3(BJ) single point, with a search for lower electronic states, 3 runs (80 to 84 atoms): 27 to 35 s each on one H100.", "r²SCAN+rVV10 force constants by finite differences in the DFT code, 6 runs (80 to 85 atoms): 727 to 3,560 s each on 16 vCPUs (AMD EPYC 9755, Intel Xeon 6975P-C, Intel Xeon Platinum 8259CL).", "r²SCAN+rVV10 force constants by finite differences in the DFT code, 2 runs (1 to 5 atoms): 99 to 165 s each on 8 vCPUs (AMD EPYC, AMD EPYC 9755).", "rev-vdW-DF2 single points on 3 structures in the DFT code, with a search for lower electronic states (85 atoms): 698 s on 16 vCPUs (AMD EPYC 9755).", "RPBE single points on 3 structures in the DFT code, with a search for lower electronic states (85 atoms): 457 s on 16 vCPUs (Intel Xeon 6975P-C).", "HSE06-D3(BJ) single points on 3 structures in the DFT code, with a search for lower electronic states (85 atoms): 106 s on one H100.", "search for open lines to the bond with the learned potential PET-MAD and D3(BJ) (85 atoms): 699 s on 16 vCPUs (Intel Xeon).", "r²SCAN+rVV10 search for a direct attack in the DFT code, with the learned potential PET-MAD choosing the steps, 5 runs (85 atoms): 3,397 to 19,497 s each on 16 vCPUs (AMD EPYC 9755, Intel Xeon 6975P-C)."]}